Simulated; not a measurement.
{"formula": "Rb2CaYbSb2", "space_group": "P-4m2", "property": "spin–orbit splittings at the band edges", "method": {"name": "r²SCAN with spin–orbit coupling", "program": "dft", "known_error": "In our tests on 11 semiconductors with no atom heavier than tellurium, r²SCAN's split-off energies were typically 5% under the measured ones (in Carrier and Wei, arXiv:cond-mat/0403409), while its gaps are usually too narrow, and its spin splittings have had only one test against measurement (Sakano et al., arXiv:1205.3005)."}, "notes": ["The bands, and so the gap, were made self-consistent with spin–orbit coupling, with no atom moved.", "The remaining notes are on the crystal's structure and ground state.", "r²SCAN binds trivalent Yb too weakly, by about 0.6 eV for each Yb atom beyond its usual error, and divalent YbCl₂ by 0.4, in our tests against measurement.", "r²SCAN puts ytterbium's filled 4f states too high, so the real gap may be much wider than r²SCAN's.", "With spin–orbit coupling a gap in r²SCAN+rVV10 is usually too narrow, so it needn't be nearer the real one than the gap without."], "values": {"r²SCAN_gap_without_the_coupling_eV": 0.31, "r²SCAN_gap_with_the_coupling_eV": 0.0}, "structure": {"cell": {"a": 5.315, "c": 8.468}, "sites": [["Rb", "2g", 0, 0.5, 0.3651], ["Ca", "1a", 0, 0, 0], ["Yb", "1b", 0.5, 0.5, 0], ["Sb", "2g", 0, 0.5, 0.803]], "relaxed_in": "r²SCAN+rVV10", "starting_structure": "a calculated one from the Open Quantum Materials Database"}, "ground_state": {"method": "r²SCAN+rVV10", "program": "dft", "energy_above_hull_meV_per_atom": 2, "magnetic_order": "none"}, "notes_on_the_results": {"notes": ["With the coupling any gap is under 0.05 eV in this functional, so there are no band edges to tell of.", "The remaining notes are on the crystal's structure and ground state.", "Spin–orbit coupling takes the ground state's density of states at the Fermi level from 0.00 to 2.51 per eV per atom."]}, "run_times": {"this_property": ["r²SCAN single point, 2 runs (6 atoms): 4 s (36 k-points) and 6 s (150 k-points) on 4 vCPUs (AMD EPYC).", "r²SCAN single point with band energies, 2 runs (6 atoms, 96 k-points): 18 s (bands at 22 k-points) and 27 s (bands at 80 k-points) on 4 vCPUs (Intel Xeon).", "r²SCAN+SOC single point with band energies (6 atoms, 64 k-points, with a search for the band edges over many further k-points): 44 s on 16 vCPUs (Intel Xeon).", "Together these used 15 vCPU-minutes."]}}